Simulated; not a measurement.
{"formula": "Tl3Y3UTe8", "space_group": "R-3m", "property": "magnetic ground state among collinear orders", "method": {"name": "r²SCAN+rVV10", "program": "dft", "known_error": "On compounds of Ce, Yb and the actinides in our tests, it told rightly whether a magnet has a net moment or is an antiferromagnet in 29 of 41, and gave moments to 30 of 43 that have no magnetic order. Its competing phases and elements may have used any of our builds. Put on one zero, their energies agreed within 0.13 meV per atom in nine of ten, but about one magnetic run in fifty ended in another state."}, "notes": ["The moments are spins alone, and a site's is that within a sphere whose radius is about 0.4 of its atom's shortest bond.", "A label such as Te2 counts that element's sites, in the structure's order.", "The values with spin–orbit coupling rest on a further run, with no atom moved and the spins started along c. All the others leave it out. A small change in an actinide's spin doesn't show that the coupling matters little.", "A partly filled 5f shell has several states in r²SCAN, and a calculation can end in one that is up to 0.1 eV per atom above the lowest, with another gap and another ranking of the magnetic orders.", "The moments on uranium are the spins alone, without the orbital moment, which opposes the spin and is usually as large or larger. The real moments on uranium, and their order, may be quite different, or they may vanish.", "With spin–orbit coupling a gap in r²SCAN+rVV10 is usually too narrow, so it needn't be nearer the real one than the gap without."], "caution": "Some of these results are doubtful; see the notes after them.", "values": {"magnetic_order": "ferromagnetic", "kind_of_order_is_decided_in_this_method": false, "net_moment_μB_per_formula_unit": 2.0, "magnetisation_T": 0.043, "site_moments_μB": {"U": 2.18, "Te2": -0.04}, "with_spin_orbit": {"sizes_of_spin_moments_μB": {"U": 2.05}, "net_spin_moment_μB_per_formula_unit": 1.93}, "without_it_on_the_same_k_points": {"sizes_of_spin_moments_μB": {"U": 2.18}, "net_spin_moment_μB_per_formula_unit": 2.0}, "list_of_orders_from_another_structure_or_filling": [{"order": "spins opposed in 2/3 of the U–U pairs at 8.80 Å and none at 9.54 Å", "energy_meV_per_magnetic_atom": -2.0}, {"order": "spins opposed in 2/3 of the U–U pairs at 8.80 Å and all at 9.54 Å", "energy_meV_per_magnetic_atom": -1.8}, {"order": "spins opposed in none of the U–U pairs at 8.80 Å and all at 9.54 Å", "energy_meV_per_magnetic_atom": -0.3}, {"order": "parallel spins", "energy_meV_per_magnetic_atom": 0}]}, "structure": {"cell": {"a": 8.796, "c": 24.259}, "sites": [["Tl", "9d", 0.5, 0, 0.5], ["Y", "9e", 0.5, 0, 0], ["U", "3a", 0, 0, 0], ["Te", "6c", 0, 0, 0.2613], ["Te", "18h", 0.1671, 0.8329, 0.0721]], "relaxed_in": "r²SCAN+rVV10", "starting_structure": "a calculated one from the Alexandria database"}, "ground_state": {"method": "r²SCAN+rVV10", "program": "dft", "energy_above_hull_meV_per_atom": 31}, "notes_on_the_results": {"notes": ["By their coarse meshes of k-points, the list's energies can be several meV off.", "The runs in the list of orders had another structure, spin state or filling of the orbitals than the ground state, so their energies don't measure the coupling of its spins.", "The magnetic order is undecided, since the orders that were compared may have ended in different structures or states. The values are for the one that ends lowest.", "This is the lowest state found from 12 collinear starts. The list's distances and energies, per U, are from rougher runs with fewer k-points, on one structure close to the final one. With the two compared states relaxed and with the full k-points, the best other state (spins opposed in 2/3 of the pairs at 8.80 Å and all at 9.54 Å) lies 50 meV per U higher.", "Parallel spins gain 72 meV per U on leaving the crystal's symmetry, under which the electrons share a degenerate level's orbitals equally. That comes from filling some of those orbitals rather than others, together with the distortion, and mostly from the filling if the atoms hardly move.", "Spin–orbit coupling, which the search of orders leaves out, splits an f shell's levels by itself, so the real crystal may gain nothing by distorting.", "A distortion to a lower symmetry shifts atoms by up to 0.02 Å, which is averaged out in the structure that is given. Before that averaging, U has 6 Te (4 at 3.08 and 2 at 3.11 Å).", "The spins lie far apart for so large a coupling. So the final difference probably comes from a distortion or a state that only one of the orders reached.", "In r²SCAN+rVV10, a gap as narrow as this crystal's is often half the real one, or less."]}}